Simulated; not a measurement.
{"series": "recombinative desorption, as the reaction changes (crystal: Ge; face: (001)-2×1; cover of the other sites: H; site: two neighbouring top atoms that aren't dimerised)", "what_changes": "the reaction", "about": "These values are gathered from the members' own records, and the series may have further members that aren't given here. A pair of members is compared in the methods that have both. The methods disagree on it if two put it in opposite orders, each by more than any stated margin, and it's otherwise too close to tell if one is within that margin. Signs are counted likewise. A percentage is null where the mean size is within the margin. Agreement between methods doesn't show that they're right.", "quantities": [{"quantity": "the barrier from the lowest earlier minimum on the surface to the saddle, in eV"}, {"quantity": "the largest rise on the whole way from the reactants to the products, any desorption included, in eV"}, {"quantity": "the reaction energy, in eV", "methods_and_checks": ["Plane-wave PAW DFT on slabs in the DFT code, with no zero-point terms. A learned potential proposed the structures, r²SCAN+rVV10 converged them, and any other method is a single point on those. This sort of step missed our check against measurements. Against 6 measured barriers to the desorption of H₂ from Si, Ge and diamond, and of HCl and HBr from Ge, with zero-point terms added and the lowest of our mechanisms for each, r²SCAN+rVV10 was off by 0.33 eV on average (15% of their mean size), and too high in 4. On the same structures the error was 0.34 eV (15%) in HSE06-D3(BJ), 0.43 eV (19%) in rev-vdW-DF2, 0.49 eV (21%) in RPBE. Of 8 differences over 0.3 eV between those cases, r²SCAN+rVV10 had the right sign in 8, and was off by 0.63 eV (39%) on average. Most of the references rest on desorption peaks with an assumed prefactor, and are uncertain by about 15%. The largest misses, on diamond, are each for one mechanism. RPBE has no dispersion term, so can put a state that dispersion binds, as it does a large adsorbed molecule, far too high. The methods' agreement is therefore also counted without it. A value “on a cluster” is a hybrid's on the slab, corrected to the named method on a cluster that is cut from it, and so isn't independent of that hybrid's."], "members": [{"member": "Cl* + H* → HCl(g), with one atom from each of two neighbouring top atoms that aren't dimerised (GeH–Cl and GeH–H)", "r²SCAN+rVV10": 0.57, "HSE06-D3(BJ)": 0.58, "rev-vdW-DF2": 0.5, "RPBE": 0.13, "ωB97M-V on a cluster": 0.6}, {"member": "H* + H* → H₂(g), with one atom from each of two neighbouring top atoms that aren't dimerised (GeH–H and GeH–H)", "r²SCAN+rVV10": -0.02, "HSE06-D3(BJ)": 0.02, "rev-vdW-DF2": -0.12, "RPBE": -0.29, "ωB97M-V on a cluster": 0.06}], "agreement": {"margin": 0.03, "all methods but RPBE and ωB97M-V on a cluster": {"on_each_member's_sign": {"agree": 1, "disagree": 0, "too_close_to_tell": 1}, "on_each_pair's_order": {"agree": 1, "disagree": 0}}, "all methods": {"on_each_member's_sign": {"agree": 1, "disagree": 1}, "on_each_pair's_order": {"agree": 1, "disagree": 0}}, "HSE06-D3(BJ) against r²SCAN+rVV10": {"on_each_member's_sign": {"agree": 1, "disagree": 0, "too_close_to_tell": 1}, "on_each_pair's_order": {"agree": 1, "disagree": 0}, "mean_difference": 0.025, "mean_absolute_difference_as_percent_of_the_mean_size": 8.5, "mean_absolute_difference_in_changes_between_members_as_percent_of_their_mean_size": 5.1}, "rev-vdW-DF2 against r²SCAN+rVV10": {"on_each_member's_sign": {"agree": 1, "disagree": 0, "too_close_to_tell": 1}, "on_each_pair's_order": {"agree": 1, "disagree": 0}, "mean_difference": -0.085, "mean_absolute_difference_as_percent_of_the_mean_size": 28.8, "mean_absolute_difference_in_changes_between_members_as_percent_of_their_mean_size": 5.1}, "RPBE against r²SCAN+rVV10": {"on_each_member's_sign": {"agree": 1, "disagree": 0, "too_close_to_tell": 1}, "on_each_pair's_order": {"agree": 1, "disagree": 0}, "mean_difference": -0.355, "mean_absolute_difference_as_percent_of_the_mean_size": 120.3, "mean_absolute_difference_in_changes_between_members_as_percent_of_their_mean_size": 28.8}, "ωB97M-V on a cluster against r²SCAN+rVV10": {"on_each_member's_sign": {"agree": 1, "disagree": 0, "too_close_to_tell": 1}, "on_each_pair's_order": {"agree": 1, "disagree": 0}, "mean_difference": 0.055, "mean_absolute_difference_as_percent_of_the_mean_size": 18.6, "mean_absolute_difference_in_changes_between_members_as_percent_of_their_mean_size": 8.5}}}]}